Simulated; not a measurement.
{"formula": "PbZrO3", "space_group": "P2_1/c", "property": "band gap", "method": {"name": "HSE06, without phonons or spin–orbit coupling, but for the values that name the coupling", "program": "dft", "known_error": "In our tests on 56 compounds of Tl, Pb or Bi, HSE06 without spin–orbit coupling missed the measured gap by 0.5 eV on average, and was usually too wide."}, "notes": ["HSE06's band edges were sought on its k-mesh, at points where the ground state's bands lie at or near their edges, and where its own levels pointed to a narrower gap. So a place that symmetry doesn't fix is usually taken from those bands, and is only rough.", "The change that spin–orbit coupling makes to the gap is from HSE06 made self-consistent with it.", "In our tests on 16 gaps under 4 eV, HSE06 with the coupling was 0.2 eV narrower than measured on average, and it can be 1 eV narrower in an ionic crystal.", "Coordinates of k are in the reciprocal axes of the conventional cell."], "caution": "The crystal's structure or ground state is in some doubt; see the notes after the results.", "values": {"band_gap_eV": 4.0, "gap_type": "indirect", "valence_top_at": "near k = (0.36, 0, −0.17)", "conduction_bottom_at": "near k = (0, 0.32, 0)", "least_direct_gap_eV": 4.1, "least_direct_gap_at": "near k = (0.49, 0.3, −0.05)", "band_gap_with_spin_orbit_eV": 3.81, "least_direct_gap_with_spin_orbit_eV": 3.92}, "structure": {"cell": {"a": 7.13, "b": 5.564, "c": 7.651, "beta": 98.37}, "sites": [["Pb", "4e", 0.1076, 0.2418, 0.1421], ["Zr", "4e", 0.4212, 0.743, 0.0788], ["O", "4e", 0.1504, 0.6442, 0.5758], ["O", "4e", 0.3155, 0.0755, 0.4554], ["O", "4e", 0.4572, 0.5822, 0.3315]], "relaxed_in": "r²SCAN", "starting_structure": "a calculated one from the Alexandria database"}, "ground_state": {"method": "r²SCAN", "program": "dft", "energy_above_hull_meV_per_atom": 60, "band_gap_eV": 3.4, "band_gap_with_spin_orbit_eV": 3.19, "magnetic_order": "none"}, "notes_on_the_results": {"notes": ["The remaining notes are on the crystal's structure and ground state.", "Another structure of this formula, a measured one (COD 2003071) in space group Pbam, lies 26 meV per atom below the crystal."]}, "run_times": {"this_property": ["HSE06 single point with band energies, 2 runs (20 atoms): 24 s (18 k-points, bands at 3 k-points) and 29 s (16 k-points, bands at 6 k-points) on 16 vCPUs (AMD EPYC).", "HSE06+SOC single point with band energies (20 atoms, 18 k-points, bands at 3 k-points): 99 s on 32 vCPUs (AMD EPYC).", "Together these used 67 vCPU-minutes."]}}